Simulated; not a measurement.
{"formula": "Li2IrO3", "space_group": "C2/m", "property": "relaxed structure and ground state", "method": {"name": "LDA", "program": "dft", "in_general": "The crystal is relaxed with density functional theory in a plane-wave PAW code, using LDA, the local density approximation, with spin. DFT starts from a learned potential's guess (PET-MAD or PET-OMat) where that lies near the starting structure, and from the starting structure too where the guess goes far. A few collinear magnetic orders are tried wherever a moment survives, and the relaxation keeps the starting symmetry unless such an order lowers it. All this is at 0 K, for perfectly ordered crystals, without zero-point energy, spin–orbit coupling, a Hubbard U or long-range dispersion forces.", "caveats": ["The ground state's runs didn't search the filling of the open d or f shell, so a state of lower energy, perhaps with a gap, may have been missed.", "Its PAW files were made for PBE, and in tests two programs' LDA formation energies typically differed by 0.01 eV per atom, and by 0.02 in oxides."]}, "values": {"volume_Å3_per_atom": 8.57, "density_g_per_cm3": 8.21, "formation_energy_eV_per_atom": -1.664, "band_gap_eV": 0.0, "magnetic_order": "antiferromagnetic", "net_spin_moment_μB_per_formula_unit": 0.0, "largest_atomic_spin_moment_μB": 0.24}, "structure": {"cell": {"a": 4.909, "b": 8.826, "c": 5.014, "beta": 108.82}, "sites": [["Li", "2a", 0, 0, 0], ["Li", "2d", 0, 0.5, 0.5], ["Li", "4g", 0, 0.3413, 0], ["Ir", "4h", 0, 0.17, 0.5], ["O", "4i", 0.2303, 0, 0.7288], ["O", "8j", 0.2503, 0.1683, 0.255]], "relaxed_in": "LDA", "starting_structure": "a calculated one from the Open Quantum Materials Database", "before_relaxation": {"space_group": "C2/m", "cell": {"a": 5.083, "b": 8.891, "c": 5.096, "beta": 109.39}, "sites": [["Li", "2a", 0, 0, 0], ["Li", "2d", 0, 0.5, 0.5], ["Li", "4g", 0, 0.3411, 0], ["Ir", "4h", 0, 0.1682, 0.5], ["O", "4i", 0.2366, 0, 0.7368], ["O", "8j", 0.2483, 0.1704, 0.2579]]}}, "notes_on_the_results": {"notes": ["Relaxed Li₂IrO₃: space group C2/m, 12 atoms in the primitive cell, 8.57 Å³ per atom, 8.21 g/cm³", "Neighbours: Li1 has 6 O (2 at 2.03 and 4 at 2.08 Å) [LiO₆ octahedron, angles 86 to 94°]. Li2 has 6 O (2 at 2.01 and 4 at 2.06 Å) [LiO₆ octahedron]. Li3 has 6 O (2 at 2.04, 2 at 2.10 and 2 at 2.11 Å) [LiO₆ octahedron, angles 87 to 96°]. Ir has 6 O (4 at 2.00 and 2 at 2.02 Å) [IrO₆ octahedron, angles 83 to 94°]. O1 has 2 Ir at 2.00 Å and 4 Li (1 at 2.01, 1 at 2.03 and 2 at 2.10 Å). O2 has 2 Ir at 2.00 and 2.02 Å and 4 Li at 2.04 to 2.11 Å. The shortest Li–Li distance is 2.80 Å, Ir–Ir 2.83 Å and Li–Ir 2.88 Å.", "Formation energy: −1.664 eV per atom, from bcc Li (space group Im-3m), fcc Ir (space group Fm-3m) and O₂ molecules.", "Magnetism: undecided, since the lowest states are too close to rank with confidence. One has a net moment of 0.3 μB per formula unit, and the results here are for another, which is antiferromagnetic, with no net moment. Spins are parallel out to 4.91 Å, and opposed in all of the Ir–Ir pairs at 5.02 Å and in none at 5.05 Å. The spins form alternating (001) layers, 4.7 Å apart. The moments within atomic spheres, whose radii are about 0.4 of each atom's shortest bond and so grow with it, are Ir ±0.24, O1 ±0.03, O2 ±0.04 μB.", "This is the lowest state found from 13 collinear starts. On the structure relaxed from parallel spins, rougher runs with fewer k-points give the states these energies in meV per Ir, by the share of Ir–Ir pairs that are opposed: this order (none at 3.00 Å, all at 5.01 Å and none at 5.05 Å), −3.8; all at 3.00 Å, all at 5.01 Å and all at 5.05 Å, −2.0; no moments, 0. With each relaxed and with the full k-points, this state lies 3.1 meV per Ir below the state without moments.", "Band gap (LDA): none, so it is a metal. The density of states at the Fermi level, averaged over about 0.1 eV, is 0.57 per eV per atom."]}, "run_times": {"this_calculation": ["LDA single point, 12 runs: from 7 s (12 atoms, 192 k-points, spin-polarised, light settings) to 26 s (24 atoms, 96 k-points, spin-polarised, light settings) on 4 vCPUs, summing to 3.1 min.", "LDA single point, 5 runs (24 atoms, spin-polarised): from 5 s (96 k-points, light settings) to 11 s (432 k-points) on 16 vCPUs (AMD EPYC), summing to 36 s.", "LDA relaxation, 2 runs: 14 s (12 atoms, 448 k-points, 8 steps) and 76 s (24 atoms, 432 k-points, spin-polarised, 6 steps) on 16 vCPUs (Intel Xeon).", "LDA single point with band energies (24 atoms, 432 k-points, bands at 324 k-points, spin-polarised): 27 s on 16 vCPUs (AMD EPYC).", "Together these used 53 vCPU-minutes."]}}